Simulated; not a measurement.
{"material": "amorphous Si₀.₇Hf₀.₃O₂ on SiGe", "family": "amorphous insulators on silicon, germanium and other cubic channels", "design": {"channel": "SiGe", "host": "Si", "guest": "Hf", "share": 0.3, "nitrogen": 0}, "what": "one periodic stack of amorphous Si₀.₇Hf₀.₃O₂ and SiGe(001), with two interfaces", "formula": "Hf13Ge44O102Si74", "method": "A stack is periodic, with two abrupt interfaces on SiGe(001), and has no native oxide, interlayer, hydrogen or fixed charge. The insulator has just enough extra anions to take the electrons of the faces' cut bonds. The channel is an unstrained, ordered cell of eight atoms, and not a random alloy. The insulator was melted and quenched between the faces by the learned potential PET-MAD, with every mass set to 25 u, under restraints that keep the channel whole, its back bonds free of anions, the anions apart and the film unpolarised. Then r²SCAN relaxed it for up to about eight steps at one k-point, with the channel's inner planes held, and lined up the two sides by the potentials at their atoms. The insulator's edges are medians over 6 cells of the glass alone, which PET-MAD quenched and r²SCAN relaxed. They are from PBE0 with 1/ε∞ of exact exchange, in one snapshot of PET-MAD's zero-point and 300 K vibrations. The channel's edges are HSE06's at r²SCAN's lattice, with the valence edge raised as spin–orbit coupling raises r²SCAN's. The code is our DFT code, but for the channel's lattice and spin–orbit shift and the glass's ε∞, which are VASP's.", "check_against_measurements": {"summary": "This method failed its check, against internal photoemission from one group on 12 channels and photoemission from seven groups on silicon. Between channels, a change in the insulator's conduction edge over the channel's valence edge was 0.68 eV off (root mean square), where 0.5 was allowed and predicting no change gives 0.70. A change of insulator was 0.69 eV off for electrons, against 0.64, and 0.87 for holes, against 0.92. Without silica, both were about twice as far off as predicting no change. Against internal photoemission, the conduction edges of insulators other than silica lay 0.5 eV too low on silicon, on average, and 0.5 eV too high on germanium. Barriers for holes were 0.7 eV too high on average, and Al₂O₃'s and HfO₂'s on silicon 0.9 to 2.3 eV too high. Nine of the alloy channels weren't compared, SiGe among them. The channel's gap, which the barrier for electrons subtracts, is unchecked, as are the density, the permittivity and the bonds.", "properties": {}}, "caveats": ["The potential feels no long-range field, and it sets where the ions near the interface end up, and so the interface's dipole. Melting eight pairs again in r²SCAN moved their mean barriers by up to 0.7 eV, and the standard errors leave that out.", "A stack has a gap if r²SCAN gives it over 0.3 eV at its one k-point. The others are averaged in, and the mean is unsound if they are the majority.", "By our own rule, a cell is partly crystallised if its cations' strongest Bragg peak is over half a perfect crystal's. Glassy ones have 0.15 to 0.4 of it, and some lie between.", "The hybrid's gaps of these glasses can miss those of real films by about 2 eV either way. Silica's is 9.9 eV against a measured 8.9 (Afanas'ev and Stesmans, 2000)."], "this_stack": {"electron_barrier_ev": 2.937, "hole_barrier_ev": 4.628, "r2scan_gap_at_one_k_point_ev": 0.782}, "mean_of_all_stacks": {"electron_barrier_ev": 2.915, "hole_barrier_ev": 4.651, "percent_with_a_gap": 90.0}, "partly_crystallised": false, "strongest_bragg_peak_of_the_cations": 0.174, "mean_atom_of_the_channel_faces": {"bonds_to_insulator_anions": 1.938, "bonds_to_insulator_cations": 0.0, "bonds_along_the_face": 0.0, "share_with_under_four_bonds": 0.062}, "largest_force_left_ev_angstrom": 0.077, "quench_ps": 13.8, "structure_from_learned_potential": {"lattice_angstrom": [[11.106, 0.0, 0.0], [0.0, 11.106, 0.0], [0.0, 0.0, 33.545]], "sites_fractional": [["Si", 0.0267, 0.0312, 0.4108], ["Ge", 0.2441, 0.2272, 0.4094], ["Si", 0.9826, 0.4892, 0.4172], ["Ge", 0.2864, 0.7768, 0.4121], ["Si", 0.4786, 0.9949, 0.4119], ["Ge", 0.7714, 0.2812, 0.4115], ["Si", 0.536, 0.5062, 0.4155], ["Ge", 0.7239, 0.7387, 0.4233], ["Si", 0.1211, 0.3792, 0.3756], ["Ge", 0.3765, 0.1176, 0.3658], ["Si", 0.1258, 0.878, 0.3741], ["Ge", 0.3959, 0.625, 0.3747], ["Si", 0.6272, 0.3793, 0.3685], ["Ge", 0.8871, 0.1334, 0.3705], ["Si", 0.6179, 0.877, 0.3758], ["Ge", 0.8808, 0.6356, 0.3772], ["Si", 0.0087, 0.2584, 0.3302], ["Ge", 0.2427, 0.9958, 0.3288], ["Si", 0.0048, 0.7524, 0.333], ["Ge", 0.2511, 0.5042, 0.3343], ["Si", 0.5042, 0.2503, 0.3301], ["Ge", 0.7477, 0.0019, 0.3337], ["Si", 0.509, 0.7514, 0.3312], ["Ge", 0.7539, 0.5102, 0.3314], ["Si", 0.1223, 0.125, 0.2897], ["Ge", 0.3778, 0.375, 0.2897], ["Si", 0.1223, 0.625, 0.2897], ["Ge", 0.3778, 0.875, 0.2897], ["Si", 0.6223, 0.125, 0.2897], ["Ge", 0.8778, 0.375, 0.2897], ["Si", 0.6223, 0.625, 0.2897], ["Ge", 0.8778, 0.875, 0.2897], ["Si", 0.0027, 0.0, 0.2483], ["Ge", 0.2472, 0.25, 0.2483], ["Si", 0.0027, 0.5, 0.2483], ["Ge", 0.2472, 0.75, 0.2483], ["Si", 0.5027, 0.0, 0.2483], ["Ge", 0.7472, 0.25, 0.2483], ["Si", 0.5027, 0.5, 0.2483], ["Ge", 0.7472, 0.75, 0.2483], ["Si", 0.1223, 0.375, 0.2069], ["Ge", 0.3778, 0.125, 0.2069], ["Si", 0.1223, 0.875, 0.2069], ["Ge", 0.3778, 0.625, 0.2069], ["Si", 0.6223, 0.375, 0.2069], ["Ge", 0.8778, 0.125, 0.2069], ["Si", 0.6223, 0.875, 0.2069], ["Ge", 0.8778, 0.625, 0.2069], ["Si", 0.0027, 0.25, 0.1655], ["Ge", 0.2472, 0.0, 0.1655], ["Si", 0.0027, 0.75, 0.1655], ["Ge", 0.2472, 0.5, 0.1655], ["Si", 0.5027, 0.25, 0.1655], ["Ge", 0.7472, 0.0, 0.1655], ["Si", 0.5027, 0.75, 0.1655], ["Ge", 0.7472, 0.5, 0.1655], ["Si", 0.1223, 0.125, 0.1242], ["Ge", 0.3778, 0.375, 0.1242], ["Si", 0.1223, 0.625, 0.1242], ["Ge", 0.3778, 0.875, 0.1242], ["Si", 0.6223, 0.125, 0.1242], ["Ge", 0.8778, 0.375, 0.1242], ["Si", 0.6223, 0.625, 0.1242], ["Ge", 0.8778, 0.875, 0.1242], ["Si", 0.0059, 0.0014, 0.0826], ["Ge", 0.2502, 0.2466, 0.0819], ["Si", 0.0037, 0.5009, 0.0808], ["Ge", 0.25, 0.746, 0.0808], ["Si", 0.5061, 0.9999, 0.0836], ["Ge", 0.7482, 0.2519, 0.0796], ["Si", 0.5019, 0.5037, 0.0806], ["Ge", 0.7538, 0.7419, 0.0867], ["Si", 0.1221, 0.3702, 0.04], ["Ge", 0.3993, 0.1344, 0.0414], ["Si", 0.1287, 0.8799, 0.0416], ["Ge", 0.3763, 0.6244, 0.0355], ["Si", 0.628, 0.3857, 0.0378], ["Ge", 0.8956, 0.133, 0.0385], ["Si", 0.6239, 0.8585, 0.0485], ["Ge", 0.8861, 0.6412, 0.0419], ["Si", 0.0455, 0.2245, 0.9934], ["Ge", 0.2595, 0.0137, 0.0034], ["Si", 0.0025, 0.77, 0.9986], ["Ge", 0.2581, 0.473, 0.9955], ["Si", 0.4881, 0.2836, 0.9968], ["Ge", 0.755, 0.9864, 0.0127], ["Si", 0.5281, 0.7372, 0.9997], ["Ge", 0.7441, 0.539, 0.999], ["Si", 0.1676, 0.5995, 0.4805], ["O", 0.6063, 0.3404, 0.5221], ["O", 0.1493, 0.8452, 0.6067], ["O", 0.1851, 0.0858, 0.5745], ["O", 0.0751, 0.8153, 0.7382], ["O", 0.575, 0.1294, 0.8032], ["O", 0.3911, 0.8445, 0.8932], ["Si", 0.251, 0.2534, 0.8541], ["O", 0.37, 0.5368, 0.8036], ["Si", 0.8606, 0.5418, 0.5677], ["O", 0.7257, 0.7798, 0.4747], ["O", 0.5682, 0.5783, 0.5479], ["O", 0.7063, 0.1108, 0.6531], ["O", 0.7495, 0.7954, 0.5544], ["Si", 0.6306, 0.6548, 0.8592], ["Si", 0.0566, 0.6844, 0.7171], ["Hf", 0.1128, 0.2169, 0.7615], ["O", 0.5406, 0.0966, 0.4385], ["O", 0.0823, 0.6676, 0.9781], ["O", 0.0657, 0.9426, 0.6719], ["Si", 0.5062, 0.4868, 0.7997], ["O", 0.6307, 0.0522, 0.9888], ["O", 0.6397, 0.8767, 0.6811], ["O", 0.337, 0.2556, 0.4497], ["O", 0.6238, 0.4578, 0.6836], ["O", 0.0327, 0.2325, 0.6076], ["O", 0.0095, 0.2405, 0.9468], ["O", 0.7435, 0.5989, 0.8827], ["Si", 0.3658, 0.9838, 0.6882], ["O", 0.5153, 0.6733, 0.6813], ["O", 0.0809, 0.056, 0.741], ["O", 0.3797, 0.3712, 0.9851], ["Hf", 0.7927, 0.2201, 0.8806], ["O", 0.7444, 0.0599, 0.7523], ["Hf", 0.6467, 0.0445, 0.7028], ["O", 0.9404, 0.664, 0.5679], ["O", 0.7448, 0.3872, 0.7519], ["O", 0.9633, 0.1754, 0.8719], ["Hf", 0.6862, 0.2823, 0.6492], ["Si", 0.6224, 0.3838, 0.727], ["O", 0.7875, 0.2263, 0.8112], ["O", 0.9679, 0.8853, 0.5474], ["O", 0.494, 0.8273, 0.964], ["O", 0.771, 0.9955, 0.8283], ["O", 0.2536, 0.685, 0.4538], ["O", 0.2548, 0.4009, 0.8554], ["O", 0.6493, 0.5906, 0.4345], ["O", 0.7516, 0.1244, 0.9285], ["O", 0.8667, 0.4082, 0.4334], ["Si", 0.6136, 0.6313, 0.5903], ["Si", 0.9833, 0.8868, 0.9186], ["O", 0.1551, 0.1305, 0.9924], ["O", 0.1282, 0.562, 0.8122], ["O", 0.6274, 0.6418, 0.9839], ["Si", 0.8442, 0.5192, 0.9065], ["O", 0.3256, 0.8892, 0.5457], ["O", 0.5752, 0.3087, 0.6059], ["O", 0.3845, 0.1958, 0.8502], ["O", 0.1151, 0.944, 0.4944], ["O", 0.4478, 0.0857, 0.5111], ["Hf", 0.6945, 0.4407, 0.4855], ["O", 0.9787, 0.5598, 0.8933], ["Hf", 0.1512, 0.8419, 0.538], ["O", 0.6687, 0.7945, 0.8513], ["O", 0.1262, 0.1268, 0.4269], ["O", 0.8853, 0.7677, 0.8217], ["Si", 0.8415, 0.3446, 0.7848], ["O", 0.0472, 0.0176, 0.9216], ["Si", 0.6973, 0.8643, 0.5137], ["Si", 0.0906, 0.1952, 0.565], ["Hf", 0.2129, 0.4483, 0.6896], ["Hf", 0.959, 0.6111, 0.8048], ["Hf", 0.4887, 0.2294, 0.4796], ["O", 0.473, 0.0397, 0.7132], ["O", 0.4587, 0.0156, 0.5854], ["O", 0.3009, 0.0724, 0.6568], ["Hf", 0.1339, 0.6208, 0.9233], ["O", 0.1538, 0.3103, 0.5446], ["O", 0.3865, 0.8932, 0.4308], ["O", 0.865, 0.8891, 0.8896], ["O", 0.8141, 0.5041, 0.5237], ["O", 0.1298, 0.6807, 0.5178], ["O", 0.8542, 0.3348, 0.6488], ["Hf", 0.9477, 0.0131, 0.5028], ["O", 0.9299, 0.9916, 0.4437], ["O", 0.1727, 0.5967, 0.717], ["O", 0.5273, 0.5396, 0.6181], ["O", 0.9327, 0.8546, 0.9651], ["O", 0.1806, 0.466, 0.9505], ["O", 0.3831, 0.4689, 0.6746], ["O", 0.2658, 0.9263, 0.7171], ["Hf", 0.4958, 0.4123, 0.5661], ["Si", 0.0399, 0.8326, 0.641], ["Si", 0.8007, 0.8596, 0.8471], ["O", 0.7011, 0.274, 0.4592], ["O", 0.583, 0.7598, 0.6118], ["O", 0.2334, 0.48, 0.4965], ["Si", 0.3765, 0.6985, 0.8964], ["O", 0.5262, 0.36, 0.8213], ["O", 0.9086, 0.8403, 0.6191], ["Si", 0.2548, 0.5307, 0.833], ["O", 0.5064, 0.6421, 0.8845], ["O", 0.5257, 0.0207, 0.9204], ["O", 0.5463, 0.2367, 0.9552], ["O", 0.0517, 0.5555, 0.4536], ["Si", 0.5214, 0.2223, 0.8375], ["O", 0.9429, 0.4388, 0.5866], ["O", 0.1789, 0.2139, 0.8145], ["O", 0.6134, 0.2108, 0.8733], ["O", 0.8275, 0.5291, 0.9546], ["O", 0.7701, 0.9878, 0.5101], ["O", 0.3106, 0.975, 0.9549], ["O", 0.5226, 0.4562, 0.7523], ["O", 0.957, 0.6225, 0.7463], ["O", 0.9876, 0.1551, 0.5339], ["Si", 0.5064, 0.5361, 0.6662], ["O", 0.0326, 0.7121, 0.6693], ["Si", 0.4526, 0.9701, 0.5393], ["O", 0.3131, 0.6665, 0.9374], ["Si", 0.7171, 0.0952, 0.7974], ["O", 0.8688, 0.4596, 0.8124], ["Si", 0.0554, 0.1574, 0.9082], ["O", 0.5161, 0.4291, 0.456], ["O", 0.6127, 0.2505, 0.7074], ["O", 0.4136, 0.8756, 0.6561], ["Si", 0.9783, 0.3573, 0.625], ["O", 0.813, 0.382, 0.8957], ["O", 0.0792, 0.7882, 0.9061], ["O", 0.6023, 0.5847, 0.8169], ["Hf", 0.2948, 0.9851, 0.6057], ["Si", 0.2655, 0.3958, 0.5347], ["O", 0.387, 0.3185, 0.5245], ["Si", 0.6155, 0.1112, 0.9441], ["O", 0.3209, 0.4647, 0.5731], ["Si", 0.4276, 0.9196, 0.9331], ["O", 0.2706, 0.6374, 0.8668], ["O", 0.1885, 0.1996, 0.8939], ["O", 0.9594, 0.2983, 0.7625], ["O", 0.2109, 0.3162, 0.7271], ["Si", 0.8837, 0.7964, 0.5737], ["O", 0.0819, 0.419, 0.6522], ["O", 0.7486, 0.5785, 0.5978], ["Si", 0.5431, 0.7986, 0.6573], ["Si", 0.12, 0.9383, 0.7173], ["O", 0.5552, 0.8785, 0.5226]]}, "structure_after_r2scan": {"lattice_angstrom": [[11.106, 0.0, 0.0], [0.0, 11.106, 0.0], [0.0, 0.0, 33.545]], "sites_fractional": [["Si", 0.0224, 0.025, 0.4095], ["Ge", 0.236, 0.2221, 0.4096], ["Si", 0.9764, 0.4849, 0.4163], ["Ge", 0.2815, 0.772, 0.4123], ["Si", 0.4724, 0.9889, 0.4118], ["Ge", 0.7688, 0.2748, 0.4105], ["Si", 0.5325, 0.5011, 0.4143], ["Ge", 0.7193, 0.7324, 0.4228], ["Si", 0.1174, 0.3752, 0.3758], ["Ge", 0.3724, 0.1167, 0.3664], ["Si", 0.1242, 0.8731, 0.374], ["Ge", 0.3917, 0.6224, 0.3749], ["Si", 0.6248, 0.374, 0.3681], ["Ge", 0.8843, 0.1295, 0.3698], ["Si", 0.6149, 0.8722, 0.3765], ["Ge", 0.8776, 0.6339, 0.3773], ["Si", 0.0057, 0.256, 0.3299], ["Ge", 0.2408, 0.9934, 0.3286], ["Si", 0.0023, 0.7503, 0.3325], ["Ge", 0.2481, 0.5007, 0.334], ["Si", 0.5006, 0.247, 0.3296], ["Ge", 0.7446, 0.9978, 0.3334], ["Si", 0.5062, 0.7487, 0.3311], ["Ge", 0.7515, 0.5075, 0.3313], ["Si", 0.1223, 0.125, 0.2897], ["Ge", 0.3778, 0.375, 0.2897], ["Si", 0.1223, 0.625, 0.2897], ["Ge", 0.3778, 0.875, 0.2897], ["Si", 0.6223, 0.125, 0.2897], ["Ge", 0.8778, 0.375, 0.2897], ["Si", 0.6223, 0.625, 0.2897], ["Ge", 0.8778, 0.875, 0.2897], ["Si", 0.0027, 0.0, 0.2483], ["Ge", 0.2472, 0.25, 0.2483], ["Si", 0.0027, 0.5, 0.2483], ["Ge", 0.2472, 0.75, 0.2483], ["Si", 0.5027, 0.0, 0.2483], ["Ge", 0.7472, 0.25, 0.2483], ["Si", 0.5027, 0.5, 0.2483], ["Ge", 0.7472, 0.75, 0.2483], ["Si", 0.1223, 0.375, 0.2069], ["Ge", 0.3778, 0.125, 0.2069], ["Si", 0.1223, 0.875, 0.2069], ["Ge", 0.3778, 0.625, 0.2069], ["Si", 0.6223, 0.375, 0.2069], ["Ge", 0.8778, 0.125, 0.2069], ["Si", 0.6223, 0.875, 0.2069], ["Ge", 0.8778, 0.625, 0.2069], ["Si", 0.0027, 0.25, 0.1655], ["Ge", 0.2472, 0.0, 0.1655], ["Si", 0.0027, 0.75, 0.1655], ["Ge", 0.2472, 0.5, 0.1655], ["Si", 0.5027, 0.25, 0.1655], ["Ge", 0.7472, 0.0, 0.1655], ["Si", 0.5027, 0.75, 0.1655], ["Ge", 0.7472, 0.5, 0.1655], ["Si", 0.1223, 0.125, 0.1242], ["Ge", 0.3778, 0.375, 0.1242], ["Si", 0.1223, 0.625, 0.1242], ["Ge", 0.3778, 0.875, 0.1242], ["Si", 0.6223, 0.125, 0.1242], ["Ge", 0.8778, 0.375, 0.1242], ["Si", 0.6223, 0.625, 0.1242], ["Ge", 0.8778, 0.875, 0.1242], ["Si", 0.0024, 0.0025, 0.0828], ["Ge", 0.248, 0.2468, 0.0822], ["Si", 0.0009, 0.5012, 0.0814], ["Ge", 0.2473, 0.7474, 0.081], ["Si", 0.5031, 0.0019, 0.0838], ["Ge", 0.7464, 0.252, 0.0802], ["Si", 0.4989, 0.5045, 0.0806], ["Ge", 0.7507, 0.7437, 0.0873], ["Si", 0.1157, 0.3682, 0.0406], ["Ge", 0.3919, 0.1305, 0.0406], ["Si", 0.121, 0.8775, 0.0418], ["Ge", 0.3689, 0.6229, 0.0353], ["Si", 0.6223, 0.3819, 0.0383], ["Ge", 0.8894, 0.131, 0.038], ["Si", 0.6152, 0.8539, 0.0492], ["Ge", 0.8777, 0.6364, 0.0425], ["Si", 0.0386, 0.2223, 0.9943], ["Ge", 0.2483, 0.0109, 0.0039], ["Si", 0.9919, 0.7657, 0.0003], ["Ge", 0.2507, 0.4687, 0.9967], ["Si", 0.4806, 0.2819, 0.9979], ["Ge", 0.74, 0.989, 0.0158], ["Si", 0.5207, 0.7341, 0.0003], ["Ge", 0.7341, 0.535, 0.0003], ["Si", 0.1612, 0.5905, 0.4796], ["O", 0.5991, 0.3367, 0.5207], ["O", 0.1396, 0.8358, 0.6088], ["O", 0.1718, 0.0781, 0.5736], ["O", 0.0739, 0.7941, 0.7399], ["O", 0.5546, 0.118, 0.8055], ["O", 0.3778, 0.8381, 0.8937], ["Si", 0.231, 0.2476, 0.8553], ["O", 0.3512, 0.526, 0.8044], ["Si", 0.8502, 0.5383, 0.5666], ["O", 0.7178, 0.7723, 0.4747], ["O", 0.5563, 0.577, 0.5487], ["O", 0.6909, 0.1022, 0.6538], ["O", 0.7409, 0.7948, 0.5549], ["Si", 0.6126, 0.6444, 0.8607], ["Si", 0.0433, 0.6666, 0.7181], ["Hf", 0.0945, 0.2008, 0.7623], ["O", 0.5333, 0.0887, 0.4398], ["O", 0.068, 0.6612, 0.9793], ["O", 0.0508, 0.9284, 0.6751], ["Si", 0.4879, 0.4769, 0.8006], ["O", 0.6172, 0.0452, 0.9892], ["O", 0.6232, 0.8663, 0.6835], ["O", 0.3287, 0.2496, 0.4504], ["O", 0.6072, 0.4488, 0.6844], ["O", 0.0075, 0.2201, 0.6032], ["O", 0.9946, 0.2368, 0.9482], ["O", 0.7258, 0.587, 0.8836], ["Si", 0.3511, 0.9759, 0.6874], ["O", 0.4961, 0.6635, 0.6816], ["O", 0.0695, 0.0353, 0.7453], ["O", 0.3741, 0.3708, 0.9855], ["Hf", 0.7748, 0.2125, 0.8811], ["O", 0.724, 0.0482, 0.7543], ["Hf", 0.6318, 0.0356, 0.7034], ["O", 0.93, 0.661, 0.5666], ["O", 0.7277, 0.3782, 0.7528], ["O", 0.9448, 0.1661, 0.8733], ["Hf", 0.669, 0.2733, 0.6493], ["Si", 0.6053, 0.3746, 0.7278], ["O", 0.767, 0.2164, 0.8121], ["O", 0.9614, 0.8825, 0.5486], ["O", 0.4844, 0.8207, 0.9638], ["O", 0.7515, 0.986, 0.8305], ["O", 0.2472, 0.6784, 0.4538], ["O", 0.2332, 0.3952, 0.857], ["O", 0.6462, 0.5835, 0.434], ["O", 0.7371, 0.1166, 0.929], ["O", 0.8608, 0.4038, 0.4331], ["Si", 0.6034, 0.6252, 0.5912], ["Si", 0.9652, 0.8803, 0.9208], ["O", 0.1508, 0.132, 0.991], ["O", 0.1106, 0.5575, 0.8131], ["O", 0.6195, 0.6385, 0.9844], ["Si", 0.8292, 0.5106, 0.9075], ["O", 0.3144, 0.8807, 0.5451], ["O", 0.5598, 0.3007, 0.6058], ["O", 0.3645, 0.1898, 0.8516], ["O", 0.1058, 0.9232, 0.4932], ["O", 0.4352, 0.0793, 0.5114], ["Hf", 0.6914, 0.4307, 0.4828], ["O", 0.9626, 0.5524, 0.8934], ["Hf", 0.1413, 0.8274, 0.538], ["O", 0.651, 0.7843, 0.8532], ["O", 0.1214, 0.1186, 0.4274], ["O", 0.867, 0.7587, 0.8233], ["Si", 0.8244, 0.3321, 0.7852], ["O", 0.0271, 0.012, 0.9242], ["Si", 0.6891, 0.8593, 0.5133], ["Si", 0.0794, 0.1878, 0.5624], ["Hf", 0.1979, 0.4263, 0.6886], ["Hf", 0.9408, 0.6018, 0.8062], ["Hf", 0.4805, 0.2219, 0.4792], ["O", 0.458, 0.0367, 0.7113], ["O", 0.4456, 0.0065, 0.5853], ["O", 0.2828, 0.0625, 0.6562], ["Hf", 0.1173, 0.6146, 0.9248], ["O", 0.1481, 0.3065, 0.547], ["O", 0.3787, 0.8898, 0.4313], ["O", 0.8468, 0.8794, 0.8917], ["O", 0.8034, 0.4999, 0.5229], ["O", 0.1247, 0.6655, 0.5185], ["O", 0.8364, 0.3261, 0.6461], ["Hf", 0.9423, 0.0019, 0.5008], ["O", 0.9252, 0.9824, 0.4422], ["O", 0.1521, 0.5697, 0.7172], ["O", 0.5188, 0.5311, 0.6186], ["O", 0.9174, 0.8489, 0.9675], ["O", 0.1711, 0.462, 0.9517], ["O", 0.3678, 0.4565, 0.6736], ["O", 0.256, 0.9165, 0.7175], ["Hf", 0.4892, 0.4075, 0.5647], ["Si", 0.0297, 0.8212, 0.6427], ["Si", 0.7827, 0.8499, 0.8492], ["O", 0.701, 0.2632, 0.4588], ["O", 0.5733, 0.7524, 0.6134], ["O", 0.2251, 0.4682, 0.4945], ["Si", 0.36, 0.6926, 0.8973], ["O", 0.5081, 0.35, 0.822], ["O", 0.8993, 0.8306, 0.6201], ["Si", 0.2365, 0.5241, 0.8341], ["O", 0.4889, 0.6325, 0.8862], ["O", 0.5085, 0.0173, 0.9217], ["O", 0.5373, 0.2335, 0.9562], ["O", 0.0434, 0.5507, 0.4533], ["Si", 0.502, 0.2136, 0.8392], ["O", 0.9335, 0.4366, 0.5859], ["O", 0.1601, 0.2105, 0.8151], ["O", 0.5947, 0.2043, 0.8749], ["O", 0.8163, 0.5229, 0.9555], ["O", 0.7645, 0.981, 0.5087], ["O", 0.2959, 0.9644, 0.9559], ["O", 0.5053, 0.4466, 0.7532], ["O", 0.9397, 0.6124, 0.7476], ["O", 0.9869, 0.15, 0.5276], ["Si", 0.4906, 0.5264, 0.6661], ["O", 0.0216, 0.6991, 0.6705], ["Si", 0.4412, 0.9628, 0.5388], ["O", 0.2955, 0.6637, 0.9383], ["Si", 0.6966, 0.0843, 0.7993], ["O", 0.8565, 0.4461, 0.8127], ["Si", 0.0365, 0.1508, 0.9099], ["O", 0.5134, 0.4212, 0.4546], ["O", 0.5969, 0.2414, 0.7082], ["O", 0.4006, 0.8678, 0.6559], ["Si", 0.9616, 0.3457, 0.6225], ["O", 0.7985, 0.3729, 0.8971], ["O", 0.0621, 0.7826, 0.9081], ["O", 0.5833, 0.5751, 0.8182], ["Hf", 0.2808, 0.977, 0.6048], ["Si", 0.2583, 0.3902, 0.534], ["O", 0.3793, 0.3111, 0.5248], ["Si", 0.6009, 0.106, 0.9449], ["O", 0.3153, 0.4648, 0.5709], ["Si", 0.4139, 0.9126, 0.9338], ["O", 0.2546, 0.6311, 0.8675], ["O", 0.1692, 0.1922, 0.8948], ["O", 0.9391, 0.2791, 0.7625], ["O", 0.1924, 0.2951, 0.7263], ["Si", 0.8747, 0.7935, 0.574], ["O", 0.0686, 0.397, 0.6508], ["O", 0.7394, 0.5739, 0.5973], ["Si", 0.5285, 0.7893, 0.6583], ["Si", 0.1103, 0.9211, 0.7197], ["O", 0.5469, 0.874, 0.5224]]}, "definitions": "The barrier for holes is the channel's valence edge less the insulator's, and that for electrons is the insulator's conduction edge less the channel's. By our own rule, the glass's valence edge passes over one filled level for every 20 anions, which in oxides usually puts it 0.2 to 0.7 eV under the highest, and with nitrogen can put it further. Its conduction edge passes over up to as many empty levels that are spread over fewer than ten atoms.", "run_times": ["r²SCAN and HSE06 on the channel's crystal in our DFT code (8 atoms): 40 s on 16 vCPUs (AMD EPYC).", "melt, quench and vibrations of the glass with PET-MAD, 6 runs (111 atoms): 2,100 to 2,562 s each on 4 vCPUs (AMD EPYC).", "r²SCAN relaxation of the glass in our DFT code, 6 runs (111 atoms): 136 to 384 s each on 16 vCPUs (AMD EPYC, Intel Xeon).", "levels of the glass in our DFT code, once with HSE06 and twice with dielectric-dependent PBE0, 6 runs (111 atoms): 381 to 595 s each on 16 vCPUs (AMD EPYC, Intel Xeon).", "melt and quench of the insulator on the channel with PET-MAD, 10 runs (233 atoms): 739 to 1,615 s each on 16 vCPUs (AMD EPYC, Intel Xeon).", "r²SCAN relaxation of the stack in our DFT code, 10 runs (233 atoms): 182 to 507 s each on 16 vCPUs (AMD EPYC, Intel Xeon)."]}